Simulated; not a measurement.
{"formula": "Ba2LaNbO6", "space_group": "C2/m", "property": "point defect", "of": {"defect": "W on Nb's site"}, "method": {"name": "HSE06 supercell at one k-point, with the atoms held where r²SCAN left them after a search in PBEsol, and corrected for its size", "program": "VASP 6.6.1, with our DFT code for the band gap and the permittivities, and pydefect 0.10.1 for the correction"}, "notes": ["Charges from +1 to −3 were calculated, in a supercell of 60 atoms whose images lie 10.5 Å apart. There, at one mean-value k-point, away from Γ, VASP relaxed 17 defect structures with PBEsol, and then, with r²SCAN, the best at each charge that the defect held. A relaxation stops, often at its first step in the second functional, once it is predicted to gain under 4 meV more in the first or 8 meV in the second, and that gain is counted. One that runs out of steps may have up to 50 meV left. The size correction (after Kumagai and Oba) uses a static permittivity of 35 to 61 by axis.", "VASP then ran HSE06 on four of the defect's structures and on the perfect cell, with the atoms held. Those are the states that were stable in r²SCAN or might become so, with any other spin that lay lowest in PBEsol but that neither of the two could hold, and the hybrid hasn't tested any other charge. The valence-band top is the perfect cell's highest level, moved by r²SCAN's step from its k-point to the true top, and the gap of 4.6 eV is HSE06's by our DFT code.", "Where W has a partly filled d or f shell, its levels are less sure, since its structures and spins come from semilocal functionals, and a hybrid too can misplace such a shell.", "Each charge's spin was chosen at a k-point that splits degenerate levels, and in PBEsol unless another came close there, so a higher one may be the true one. Only the nearest neighbours are listed, so longer bonds may be left out.", "Spin–orbit coupling is left out, though it is strong in the 5d shell of W, so any level or spin that involves that shell is less sure.", "The remaining notes are on the crystal's structure and ground state.", "In a wide-gap oxide of Ti, V, Nb, Ta, Mo or W, the gap in r²SCAN is typically 0 to 15% below the measured edge of absorption, by our tests."], "caution": "Some of these results are doubtful; see the notes after them.", "values": {"host_band_gap_eV": 4.58, "stable_charges": [1, 0, -1], "further_charges_may_be_stable": true, "transition_levels": [{"charges": "+1/0", "above_valence_band_eV": 3.75, "below_conduction_band_eV": 0.83}, {"charges": "0/-1", "above_valence_band_eV": 4.33, "below_conduction_band_eV": 0.25}]}, "structure": {"cell": {"a": 10.529, "b": 6.092, "c": 6.171, "beta": 125.13}, "sites": [["Ba", "4i", 0.2478, 0, 0.7407], ["La", "2a", 0, 0, 0], ["Nb", "2d", 0, 0.5, 0.5], ["O", "4i", 0.2738, 0, 0.2012], ["O", "8j", 0.0402, 0.2687, 0.3152]], "relaxed_in": "r²SCAN", "starting_structure": "a measured one from the Crystallography Open Database"}, "ground_state": {"method": "r²SCAN", "program": "our DFT code", "energy_above_hull_meV_per_atom": 0, "magnetic_order": "none"}, "notes_on_the_results": {"notes": ["As the Fermi level rises through the gap, the defect's charge goes from +1 to 0, then −1. (+1/0) lies 3.75 eV above the valence-band top and 0.83 eV below the conduction-band bottom. (0/−1) lies 4.33 eV above the valence-band top and 0.25 eV below the conduction-band bottom.", "Counting from the valence-band top, the study from r²SCAN's energies, in the same gap, has (+1/0) at 3.63 eV. That study's energy at a charge of 0 isn't plain r²SCAN's, whose self-interaction tends to spread a carrier. The trapped electron's energy is taken from its orbital, as calculated in the same structure without that carrier.", "At a charge of +1, it has 6 O at 1.94 Å, where Nb had 6 O at 2.01 Å. At a charge of 0, with one unpaired electron and 83% of the atoms' spin on one W, it has 6 O at 1.93 to 2.01 Å, where Nb had 6 O at 2.01 Å. At a charge of −1, with two unpaired electrons and 87% of the atoms' spin on one W, it has 6 O at 2.01 to 2.06 Å, where Nb had 6 O at 2.01 Å.", "With self-interaction taken out, the study in r²SCAN traps an electron 0.95 eV from the conduction-band bottom, at a charge of 0. Methods can differ by half an eV or more on such a carrier, even on one structure.", "No starting structure put a second electron into the first one's distortion, so a state with two may lie lower than any here, which would deepen its level or add one.", "In the study in r²SCAN, the last electron at a charge of −1 is bound hardly more deeply, if at all, than one that traps itself in the perfect crystal, which gains 0.20 eV with its self-interaction avoided. So it may belong or pass to the host, and that charge may not be stable. In such a compound of Nb, HSE06's gap may be too wide as well as too narrow, and the levels' depths err with it."], "on_the_method": {"known_error": "Twenty donors' levels were 0.13 eV from measured ones on average, but the eight deeper than 0.1 eV were 0.3 off and the worst 1.2."}}, "run_times": {"this_property": ["Our DFT code, r²SCAN single point (10 atoms, 60 k-points): 10 s on 4 vCPUs (Intel Xeon).", "Our DFT code, HSE06 single point with band energies (10 atoms, 3×3×3 k-mesh, bands at 6 k-points): 24 s on 16 vCPUs (AMD EPYC).", "Our DFT code, r²SCAN single point with band energies (10 atoms, 5×5×5 k-mesh, bands at 4 k-points): 19 s on 4 vCPUs (Intel Xeon).", "Our DFT code, r²SCAN DFPT Γ-point phonons, permittivity and Born charges with their ground state (10 atoms, 60 k-points, further k-points of its own for the field's response): 18 s on 16 vCPUs (AMD EPYC).", "pydefect, finite-size charge corrections, 28 runs: 2 to 6 s each on 4 vCPUs, summing to 66 s.", "Its runs, timed or not, include those on the perfect crystal, and the semilocal search for the defect's structures."]}}